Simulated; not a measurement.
{"formula": "Ag3Hg2In3Te8", "space_group": "P-4", "property": "phonon spectrum", "method": {"name": "harmonic phonons by finite displacements in r²SCAN+rVV10", "program": "The DFT code for the forces and phonopy 4.13 for the interpolation, with our own scripts for the force constants and sums", "known_error": "In our tests of r²SCAN on insulators without moments, the highest optical frequency at Γ, without any longitudinal shift, was typically 1.3% from the measured one (91 crystals) and the entropy at 298 K 1.2% (62), with nine in ten within about 6 and 4%, but one soft polar mode was 30% too low."}, "notes": ["The force constants are from frozen waves at 6 distinct wavevectors, on a superlattice that is at least 12 Å across. The softest waves were calculated again with more k-points.", "The band gap in r²SCAN+rVV10 is too small for Born charges, so the LO–TO splitting is left out near Γ, and the top of each band of modes may be too low. So may the highest frequency, and any gap between the bands may be too wide or not be real.", "The sums over the modes are given whether or not the crystal survives to each temperature, and leave out anharmonicity and thermal expansion.", "An instability between the calculated wavevectors could be missed, as could a weak one to a uniform strain.", "The Debye temperature is that of a Debye spectrum with the same mean frequency, and can lie far from the usual one, which rests on the sound waves.", "The dispersion's lines are in the reciprocal axes of the conventional cell, and run from Γ up to the wave that doubles the primitive cell. A point with * is interpolated, which is least sure for the lowest branches, and can make a real mode imaginary. Without the LO–TO splitting, its longitudinal modes may be too low at ζ = 0, and any interpolated point is less sure.", "The values leave out spin–orbit coupling.", "The remaining notes are on the crystal's structure and ground state.", "The ground state's band edges weren't searched for again with spin–orbit coupling, so its gap with that may be too wide. The ground state's two gaps alone don't show whether spin–orbit coupling has inverted the bands.", "r²SCAN+rVV10 puts Cu's and Ag's filled d levels too high, so such a compound's gap is typically 0.6 to 1.1 eV too narrow, and can close.", "With spin–orbit coupling a gap in r²SCAN+rVV10 is usually too narrow, unless the bands are inverted, so it needn't be nearer the real one than the gap without."], "caution": "Some of these results are doubtful; see the notes after them.", "values": {"has_imaginary_modes": false, "highest_frequency_cm-1": 176, "optical_frequencies_at_gamma_cm-1": [16, 19, 19, 22, 22, 29, 29, 34, 34, 36, 40, 46, 46, 47, 67, 75, 96, 96, 108, 108, 109, 121, 121, 121, 123, 128, 131, 132, 133, 134, 134, 135, 135, 138, 138, 141, 163, 163, 166, 166, 166, 168, 170, 170, 172], "frequencies_at_zone_boundary_cm-1": {"Z": [17, 17, 18, 20, 20, 22, 22, 26, 26, 34, 34, 35, 37, 41, 42, 44, 44, 45, 93, 97, 97, 103, 108, 108, 121, 121, 124, 125, 126, 127, 135, 135, 135, 136, 136, 137, 138, 138, 141, 163, 163, 167, 167, 168, 168, 168, 173, 176], "M": [18, 18, 21, 21, 24, 24, 25, 26, 30, 30, 30, 33, 39, 44, 44, 45, 82, 82, 85, 86, 96, 97, 97, 99, 120, 120, 127, 128, 128, 128, 130, 131, 134, 134, 137, 138, 140, 140, 143, 163, 165, 165, 166, 168, 168, 168, 168, 170], "A": [19, 19, 25, 26, 27, 27, 27, 28, 30, 33, 33, 33, 37, 41, 41, 42, 82, 82, 87, 87, 94, 95, 95, 97, 120, 120, 128, 129, 129, 129, 130, 130, 132, 132, 139, 140, 141, 141, 141, 163, 165, 165, 166, 166, 168, 168, 169, 170], "X": [22, 23, 24, 25, 25, 26, 28, 31, 34, 37, 40, 41, 45, 49, 49, 50, 70, 72, 82, 83, 88, 90, 103, 105, 121, 121, 126, 126, 128, 129, 130, 132, 132, 134, 135, 136, 137, 141, 144, 160, 162, 163, 167, 170, 171, 171, 173, 176], "R": [23, 24, 26, 26, 27, 28, 30, 31, 36, 37, 40, 41, 44, 49, 49, 50, 74, 74, 75, 76, 92, 94, 100, 103, 122, 122, 125, 126, 128, 130, 131, 131, 132, 135, 136, 136, 137, 139, 144, 160, 162, 163, 167, 170, 171, 171, 173, 175]}, "dispersion_cm-1": {"(ζ, 0, 0)": {"ζ = 0": [0, 0, 0, 16, 19, 19, 22, 22, 29, 29, 34, 34, 36, 40, 46, 46, 47, 67, 75, 96, 96, 108, 108, 109, 121, 121, 121, 123, 128, 131, 132, 133, 134, 134, 135, 135, 138, 138, 141, 163, 163, 166, 166, 166, 168, 170, 170, 172], "ζ = 1/4*": [17, 18, 19, 23, 24, 25, 27, 30, 32, 35, 37, 39, 41, 41, 45, 47, 48, 71, 78, 90, 93, 100, 107, 107, 120, 123, 124, 125, 128, 128, 131, 132, 134, 135, 135, 136, 137, 140, 143, 162, 164, 165, 166, 168, 169, 169, 173, 173], "ζ = 1/2": [22, 23, 24, 25, 25, 26, 28, 31, 34, 37, 40, 41, 45, 49, 49, 50, 70, 72, 82, 83, 88, 90, 103, 105, 121, 121, 126, 126, 128, 129, 130, 132, 132, 134, 135, 136, 137, 141, 144, 160, 162, 163, 167, 170, 171, 171, 173, 176]}, "(ζ, ζ, 0)": {"ζ = 0": [0, 0, 0, 16, 19, 19, 22, 22, 29, 29, 34, 34, 36, 40, 46, 46, 47, 67, 75, 96, 96, 108, 108, 109, 121, 121, 121, 123, 128, 131, 132, 133, 134, 134, 135, 135, 138, 138, 141, 163, 163, 166, 166, 166, 168, 170, 170, 172], "ζ = 1/4*": [21, 22, 23, 25, 26, 27, 28, 30, 31, 34, 36, 39, 42, 43, 45, 46, 53, 78, 83, 89, 90, 98, 100, 105, 120, 122, 124, 126, 128, 130, 131, 132, 133, 133, 134, 137, 140, 140, 142, 163, 164, 165, 166, 167, 168, 170, 171, 173], "ζ = 1/2": [18, 18, 21, 21, 24, 24, 25, 26, 30, 30, 30, 33, 39, 44, 44, 45, 82, 82, 85, 86, 96, 97, 97, 99, 120, 120, 127, 128, 128, 128, 130, 131, 134, 134, 137, 138, 140, 140, 143, 163, 165, 165, 166, 168, 168, 168, 168, 170]}, "(0, 0, ζ)": {"ζ = 0": [0, 0, 0, 16, 19, 19, 22, 22, 29, 29, 34, 34, 36, 40, 46, 46, 47, 67, 75, 96, 96, 108, 108, 109, 121, 121, 121, 123, 128, 131, 132, 133, 134, 134, 135, 135, 138, 138, 141, 163, 163, 166, 166, 166, 168, 170, 170, 172], "ζ = 1/4*": [11, 11, 17, 19, 19, 20, 22, 22, 28, 28, 34, 34, 38, 40, 45, 45, 46, 54, 86, 96, 96, 107, 108, 108, 121, 121, 122, 124, 128, 130, 131, 135, 135, 135, 135, 136, 138, 138, 141, 163, 163, 166, 166, 168, 168, 169, 169, 175], "ζ = 1/2": [17, 17, 18, 20, 20, 22, 22, 26, 26, 34, 34, 35, 37, 41, 42, 44, 44, 45, 93, 97, 97, 103, 108, 108, 121, 121, 124, 125, 126, 127, 135, 135, 135, 136, 136, 137, 138, 138, 141, 163, 163, 167, 167, 168, 168, 168, 173, 176]}}, "density_of_states": {"bin_width_cm-1": 10, "percent_of_modes": [0, 2, 14, 8, 9, 1, 1, 2, 4, 5, 4, 0, 12, 16, 3, 0, 14, 5]}, "mean_frequency_cm-1": 98, "mean_frequency_by_element_cm-1": {"Ag": 79, "Hg": 58, "In": 114, "Te": 109}, "debye_temperature_of_the_mean_frequency_K": 188, "widest_gap_cm-1": 16, "branch_groups": [{"branches": 24, "range_cm-1": [0, 109], "kinetic_energy_percent": {"Te": 36, "Ag": 26, "Hg": 20, "In": 18}}, {"branches": 15, "range_cm-1": [119, 144], "kinetic_energy_percent": {"Te": 74, "Ag": 18}}, {"branches": 9, "range_cm-1": [160, 176], "kinetic_energy_percent": {"In": 51, "Te": 49}}], "zero_point_energy_meV_per_atom": 18.2, "vibrational_free_energy_meV_per_atom": {"50 K": 15, "100 K": 6, "200 K": -28, "298 K": -74, "600 K": -258, "1000 K": -562}, "vibrational_entropy_J_per_K_mol_atoms": {"50 K": 12.1, "100 K": 24.2, "200 K": 39.7, "298 K": 49.3, "600 K": 66.6, "1000 K": 79.3}, "isochoric_heat_capacity_J_per_K_mol_atoms": {"50 K": 13.8, "100 K": 20.6, "200 K": 23.7, "298 K": 24.4, "600 K": 24.8, "1000 K": 24.9}, "isochoric_specific_heat_at_298_K_J_per_g_K": 0.186, "mean_on_site_force_constant_N_per_m": {"Ag": 52, "Hg": 61, "In": 111, "Te": 107}, "rms_displacement_along_one_axis_at_298_K_Å": {"Ag": 0.188, "Hg": 0.2, "In": 0.138, "Te": 0.142}, "rms_displacement_along_one_axis_at_0_K_Å": {"Ag": 0.055, "Hg": 0.049, "In": 0.045, "Te": 0.043}, "rms_displacement_by_axis_at_298_K_Å": {"Ag": {"c": 0.184, "perpendicular to c": 0.19}, "Hg": {"c": 0.208, "perpendicular to c": 0.196}, "In": {"c": 0.135, "perpendicular to c": 0.14}, "Te": {"c": 0.146, "perpendicular to c": 0.14}}}, "structure": {"cell": {"a": 6.488, "c": 12.83}, "sites": [["Ag", "1a", 0, 0, 0], ["Ag", "2g", 0, 0.5, 0.2454], ["Hg", "1b", 0, 0, 0.5], ["Hg", "1d", 0.5, 0.5, 0.5], ["In", "1c", 0.5, 0.5, 0], ["In", "2g", 0, 0.5, 0.7504], ["Te", "4h", 0.2463, 0.2478, 0.1237], ["Te", "4h", 0.2452, 0.747, 0.3711]], "relaxed_in": "r²SCAN+rVV10", "starting_structure": "a calculated one from the Materials Project"}, "ground_state": {"method": "r²SCAN+rVV10", "program": "dft", "energy_above_hull_meV_per_atom": 3, "magnetic_order": "none"}, "notes_on_the_results": {"notes": ["With so small a gap the electrons are smeared by 0.15 eV, as a metal's are, which can put some of them across it.", "The zone's boundary is listed only where a wave doubles the cell. The softest mode there has 66% of its kinetic energy on Hg and 30% on Te, and moves the atoms mostly perpendicular to c. Hg moves furthest."]}, "run_times": {"this_property": ["r²SCAN+rVV10 single point (16 atoms, 64 k-points): 39 s on 4 vCPUs (AMD EPYC).", "r²SCAN+rVV10 single point, 141 runs: from 16 s (16 atoms, 64 k-points) to 4.0 min (32 atoms, 128 k-points) on 16 vCPUs (AMD EPYC), summing to 2.9 h.", "phonopy, phonon spectrum and thermal properties from given force constants (16 atoms): 1 s on 4 vCPUs (AMD EPYC).", "phonopy, phonon density of states from given force constants (16 atoms): 1 s on 4 vCPUs (AMD EPYC).", "phonopy, phonon dispersion from given force constants (16 atoms): 1 s on 4 vCPUs (AMD EPYC).", "Together these used 47 vCPU-hours."]}}